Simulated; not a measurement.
{"formula": "AsTe", "space_group": "P-3m1", "property": "relaxed structure and formation energy", "method": {"name": "r²SCAN+rVV10", "program": "dft", "known_error": "On layered crystals in our tests, it missed measured formation enthalpies by 0.08 eV per atom and volumes by 1.9% on average. Its competing phases and elements may have used any of our builds. Put on one zero, their energies agreed within 0.13 meV per atom in nine of ten, but about one magnetic run in fifty ended in another state."}, "notes": ["The values with spin–orbit coupling rest on a further run, with no atom moved. All the others leave it out.", "The hull is built from a list of measured and predicted phases of these elements, in the same method. Most of those were relaxed by a learned potential and then loosely by DFT, which in a few left the potential's cell as it was.", "The states at the Fermi level are averaged over about 0.1 eV.", "A label such as As1 counts that element's sites, in the structure's order.", "The formation energy is relative to grey As and trigonal Te."], "structure": {"cell": {"a": 4.015, "c": 22.976}, "sites": [["As", "2c", 0, 0, 0.1373], ["As", "2d", "1/3", "2/3", 0.2993], ["As", "2d", "1/3", "2/3", 0.5265], ["Te", "2c", 0, 0, 0.369], ["Te", "2d", "1/3", "2/3", 0.0675], ["Te", "2d", "1/3", "2/3", 0.7819]], "relaxed_in": "r²SCAN+rVV10", "before_relaxation": {"source": "a calculated one from the Alexandria database", "space_group": "P-3m1", "cell": {"a": 4.072, "c": 22.898}, "sites": [["As", "2c", 0, 0, 0.1354], ["As", "2d", "1/3", "2/3", 0.2989], ["As", "2d", "1/3", "2/3", 0.527], ["Te", "2c", 0, 0, 0.3692], ["Te", "2d", "1/3", "2/3", 0.0654], ["Te", "2d", "1/3", "2/3", 0.7828]]}}, "values": {"formation_energy_eV_per_atom": 0.031, "energy_above_hull_meV_per_atom": 37, "cohesive_energy_eV_per_atom": 2.75, "band_gap_eV": 0.0, "states_at_fermi_level_per_eV_per_atom": 0.04, "unenhanced_sommerfeld_coefficient_mJ_per_K2_per_mol_of_atoms": 0.1, "density_g_per_cm3": 6.29, "volume_Å3_per_atom": 26.73, "magnetic_order": "none", "formation_energy_with_spin_orbit_eV_per_atom": 0.034, "band_gap_with_spin_orbit_eV": 0.0, "states_at_fermi_level_with_spin_orbit_per_eV_per_atom": 0.03, "dimensions_of_bonding": 2, "is_polar": false, "nearest_neighbours_Å": {"As–As": 2.62, "As–Te": 2.82}, "neighbours": {"As1": "6 Te (3 at 2.82 and 3 at 2.97 Å)", "As2": "6 Te (3 at 2.82 and 3 at 2.98 Å)", "As3": "3 As at 2.62 Å", "Te1": "3 As at 2.82 Å", "Te2": "3 As at 2.82 Å", "Te3": "6 As (3 at 2.97 and 3 at 2.98 Å)"}, "lowest_mixture_of_other_formulas": [{"formula": "As2Te3", "space_group": "C2/m", "share_of_atoms": 0.833, "formation_energy_eV_per_atom": -0.007, "structure_is_from": "the Materials Project"}, {"formula": "As", "share_of_atoms": 0.167}], "energy_above_that_mixture_meV_per_atom": 37}, "notes_on_the_results": {"notes": ["DFT reaches this structure both by itself and after a learned potential has taken the relaxation's first steps. No distortion of lower symmetry was looked for, except any that an order of spins or orbitals brings, so the crystal may be unstable against one.", "Through their 3 As, Te1 and Te2 each share edges with 3 Te, and corners with 9 Te (Te–As–Te 91 to 176°). Through its 6 As, Te3 shares edges with 12 Te, and corners with 6 Te (Te–As–Te 176°).", "The strongest bonds, judged by their lengths, form layers, and the shortest contact between those is As–Te at 3.34 Å.", "Another structure of this formula, one built by analogy with a form of AsSe, in space group P2_1/c, made of separate As₄Te₄ molecules, lies 20 meV per atom above the crystal.", "No moments survive from a start with parallel spins.", "It has no gap, as the valence and conduction bands overlap, by at least 0.30 eV.", "With spin–orbit coupling it has no gap, as the valence and conduction bands touch. Without it there is none, as they overlap by at least 0.30 eV."]}, "run_times": {"relaxation_and_ground_state": ["The learned potential PET-MAD, first guess at the structure, which DFT may not use (12 atoms): 14 s on 4 vCPUs (AMD EPYC).", "r²SCAN+rVV10 single point, 3 runs (12 atoms): from 23 s (144 k-points, light settings) to 26 s (36 k-points, spin-polarised) on 4 vCPUs (AMD EPYC), summing to 74 s.", "r²SCAN+rVV10 single point (12 atoms, 144 k-points, spin-polarised, light settings): 10 s on 16 vCPUs (AMD EPYC).", "r²SCAN+rVV10 relaxation, 4 runs (12 atoms): from 8 s (144 k-points, 2 steps) to 19 s (144 k-points, 9 steps) on 16 vCPUs (AMD EPYC), summing to 50 s.", "r²SCAN+rVV10 relaxation (12 atoms, 36 k-points, 6 steps): 21 s on 4 vCPUs (Intel Xeon).", "r²SCAN+rVV10 single point with band energies, 4 runs (12 atoms, 200 k-points): from 10 s (bands at 42 k-points) to 56 s (bands at 331 k-points) on 16 vCPUs (AMD EPYC), summing to 91 s.", "r²SCAN+rVV10 single point with density of states (12 atoms, 98 k-points, 784-point k-mesh for the density of states): 12 s on 16 vCPUs (AMD EPYC).", "r²SCAN+rVV10+SOC single point with density of states (12 atoms, 98 k-points, 784-point k-mesh for the density of states): 3.5 min on 16 vCPUs (AMD EPYC).", "r²SCAN+rVV10+SOC single point with band energies (12 atoms, 98 k-points, bands at 9 k-points): 15 s on 16 vCPUs (AMD EPYC).", "Together these used 1.9 vCPU-hours."]}}